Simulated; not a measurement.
{"formula": "CrF5", "space_group": "P2_1", "property": "electric field gradients and quadrupole couplings", "method": {"name": "r²SCAN+U+rVV10 (U = 1 eV on Cr)", "program": "dft", "known_error": "In our tests on 74 crystals, none a known magnet or with a U, 83 quadrupole couplings lay typically 10% from the measured ones, but small ones can be far off, and in four salts with nearly degenerate d orbitals Fe's Mössbauer splittings were mostly 1.6 to 3 times too large."}, "notes": ["The gradients are for atoms at rest. Vzz is the tensor's principal value of largest size. A coupling is the size of eQVzz/h, for the isotope's tabulated quadrupole moment Q (Stone, IAEA, INDC(NDS)-0833, 2021). A site's number counts its element's sites in the structure's order.", "The gradients are those of the magnetic state, whose order, uneven filling of the orbitals or slight distortion can give a site a gradient or an asymmetry that the structure's symmetry forbids. Where it makes a site's atoms differ, the largest is given. An NQR line leaves out the hyperfine field of that order, which would split it.", "The remaining notes are on the crystal's structure and ground state.", "In our tests on five chlorides and bromides, the gap in r²SCAN with a U was up to 1.5 eV too narrow. We have tested no fluoride, whose gap may be several eV too narrow.", "r²SCAN+U+rVV10 can choose the wrong magnetic order, or give one to a crystal that really has none."], "caution": "Some of these results are doubtful; see the notes after them.", "structure": {"cell": {"a": 5.223, "b": 8.673, "c": 6.75, "beta": 94.22}, "sites": [["Cr", "2a", 0.1818, 0, 0.0557], ["Cr", "2a", 0.2808, 0.4061, 0.5844], ["F", "2a", 0.1506, 0.1325, 0.2385], ["F", "2a", 0.2005, 0.8312, 0.932], ["F", "2a", 0.0213, 0.5873, 0.1196], ["F", "2a", 0.117, 0.405, 0.8346], ["F", "2a", 0.4357, 0.4069, 0.3699], ["F", "2a", 0.4491, 0.0832, 0.9714], ["F", "2a", 0.3912, 0.8907, 0.2601], ["F", "2a", 0.015, 0.9153, 0.5412], ["F", "2a", 0.2855, 0.2123, 0.615], ["F", "2a", 0.317, 0.5985, 0.628]], "relaxed_in": "r²SCAN+U+rVV10 (U = 1 eV on Cr)", "starting_structure": "a guess, made by putting other elements into another crystal's structure, and relaxing or resizing it with learned potentials"}, "values": {"sites": {"Cr1": {"Vzz_1e21_V_per_m2": 4.42, "asymmetry": 0.38, "Vzz_axis": "towards a neighbouring F", "isotope": "53Cr", "quadrupole_coupling_size_MHz": 16.0, "highest_NQR_line_MHz": 8.2}, "Cr2": {"Vzz_1e21_V_per_m2": 4.6, "asymmetry": 0.32, "Vzz_axis": "towards a neighbouring F", "isotope": "53Cr", "quadrupole_coupling_size_MHz": 16.7, "highest_NQR_line_MHz": 8.48}, "F1": {"Vzz_1e21_V_per_m2": 9.02, "asymmetry": 0.26}, "F2": {"Vzz_1e21_V_per_m2": 8.6, "asymmetry": 0.32}, "F3": {"Vzz_1e21_V_per_m2": -11.6, "asymmetry": 0.98}, "F4": {"Vzz_1e21_V_per_m2": 13.9, "asymmetry": 0.35}, "F5": {"Vzz_1e21_V_per_m2": 11.7, "asymmetry": 0.96}, "F6": {"Vzz_1e21_V_per_m2": 11.6, "asymmetry": 0.96}, "F7": {"Vzz_1e21_V_per_m2": 14.6, "asymmetry": 0.31}, "F8": {"Vzz_1e21_V_per_m2": -11.4, "asymmetry": 1.0}, "F9": {"Vzz_1e21_V_per_m2": 8.88, "asymmetry": 0.29}, "F10": {"Vzz_1e21_V_per_m2": 8.95, "asymmetry": 0.29}}}, "ground_state": {"method": "r²SCAN+U+rVV10", "program": "dft", "energy_above_hull_meV_per_atom": 0, "magnetic_order": "antiferromagnetic"}, "notes_on_the_results": {"notes": ["By Löwdin's projections, Cr1's d orbitals hold 3.93 electrons, and dxy + dx²−y² − (dxz + dyz)/2 − dz² is +0.45, with z along the axis of Vzz; Cr2's d orbitals hold 3.93 electrons, and dxy + dx²−y² − (dxz + dyz)/2 − dz² is +0.44, with z along the axis of Vzz. These counts move charge from anions to cations, so they compare only between sites with like neighbours, and to about 0.03 electron. A positive imbalance makes Vzz more positive, but uneven p orbitals, which aren't counted, often outweigh it.", "Where the asymmetry is near 1, Vzz's sign and axis say little.", "The remaining notes are on the crystal's structure and ground state.", "The crystal's relaxation moved far from the starting structure.", "The electrons with a U may settle in several states, and this is the lowest that a search found in this cell."]}, "run_times": {"this_property": ["r²SCAN+U+rVV10 single point with electric field gradients (48 atoms, 60 k-points, spin-polarised): 1.7 min on 16 vCPUs (AMD EPYC).", "r²SCAN+U+rVV10 single point (48 atoms, 60 k-points, spin-polarised): 2.2 min on 16 vCPUs (AMD EPYC).", "Together these used 62 vCPU-minutes."]}}